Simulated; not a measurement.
{"formula": "Ce4PaS10", "space_group": "I4/m", "property": "magnetic ground state among collinear orders", "method": {"name": "r²SCAN", "program": "dft", "known_error": "On compounds of Ce, Yb and the actinides in our tests, it told rightly whether a magnet has a net moment or is an antiferromagnet in 29 of 41, and gave moments to 30 of 43 that have no magnetic order. Its competing phases and elements may have used any of our builds. Put on one zero, their energies agreed within 0.13 meV per atom in nine of ten, but about one magnetic run in fifty ended in another state."}, "notes": ["The moments are spins alone, and a site's is that within a sphere whose radius is about 0.4 of its atom's shortest bond.", "A label such as S1 counts that element's sites, in the structure's order.", "The values with spin–orbit coupling rest on a further run, with no atom moved and the spins started along c. All the others leave it out.", "The polarisation is averaged over about 0.1 eV.", "Few compounds of Pa have been made, so a missing competing phase is likelier than usual.", "r²SCAN leaves the 4f electron of trivalent Ce at the Fermi level, which can make an insulator a metal. A partly filled 4f shell has several states in r²SCAN, and a calculation can end in one that is up to 0.1 eV per atom above the lowest.", "r²SCAN can give a metal moments that are too large, or that the real one lacks, and can choose the wrong order.", "The moment on Ce is the spin alone, without the orbital moment, which opposes the spin and is usually larger."], "caution": "Some of these results are doubtful; see the notes after them.", "values": {"magnetic_order": "ferromagnetic", "kind_of_order_is_decided_in_this_method": true, "net_moment_μB_per_formula_unit": 1.0, "magnetisation_T": 0.033, "site_moments_μB": {"Ce": {"from": 0.04, "to": 0.48}, "S1": -0.04, "S2": -0.03}, "spin_polarisation_at_fermi_level_percent": 100, "whole_band_gap_of_the_insulating_spin_eV": 1.1, "with_spin_orbit": {"sizes_of_spin_moments_μB": {"Ce": {"from": 0.06, "to": 0.45}}, "net_spin_moment_μB_per_formula_unit": 0.94}, "without_it_on_the_same_k_points": {"sizes_of_spin_moments_μB": {"Ce": {"from": 0.04, "to": 0.48}}, "net_spin_moment_μB_per_formula_unit": 1.0}}, "structure": {"cell": {"a": 10.365, "c": 6.571}, "sites": [["Ce", "8h", 0.1993, 0.4011, 0], ["Pa", "2a", 0, 0, 0], ["S", "4d", 0, 0.5, 0.25], ["S", "16i", 0.0991, 0.195, 0.2443]], "relaxed_in": "r²SCAN", "starting_structure": "a calculated one from the Alexandria database"}, "ground_state": {"method": "r²SCAN", "program": "dft", "energy_above_hull_meV_per_atom": 18}, "notes_on_the_results": {"notes": ["By their coarse meshes of k-points, the list's energies can be several meV off.", "This is the lowest state found from eight collinear starts. The list's distances and energies, per magnetic atom, are from rougher runs with fewer k-points, on the structure relaxed from parallel spins. With the two compared states relaxed and with the full k-points, the best other state lies 13.6 meV per magnetic atom higher. The list leaves out further states, from +2.8 up. The atoms that count as magnetic here are 3/4 of the Ce.", "In its magnetic order, a distortion shifts atoms by up to 0.02 Å, which is averaged out in the structure that is given. Before that averaging, 1/4 of Ce has 8 S (2 at 2.82, 2 at 2.85 and 4 at 2.86 Å) and 3/4 has 8 S (2 at 2.83, 2 at 2.86 and 4 at 2.87 Å).", "The ground state's Fermi level lies less than 0.1 eV above a gap of about 0.8 eV, with 1 electron between them for every 15 atoms. It is a half-metal, with its gap in the minority spin."]}}